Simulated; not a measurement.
{"material": "amorphous SiO₂/largely crystalline HfO₂ with an oxide layer of 50% W and 50% Yb, at 10.9×10¹⁴ cations/cm²", "family": "thinner and thicker dipole layers between amorphous silica and largely crystalline hafnia", "design": {"dopant": "Yb", "codopant": "W", "share": 50, "cations": 12}, "added_cations_1e14_per_cm2": {"W": 5.44, "Yb": 5.44}, "method": "Learned potentials made this structure. NEP89 quenched the two films, and PET-MAD relaxed them, and then, with every mass set to 25 u, melted the middle of the stack at 5000 K, held it at 3200 K for 4.5 ps, cooled it to 1400 K in 9 ps and then to 100 K, and relaxed it. r²SCAN in VASP at 420 eV (PAW, Γ point, dipole correction) then relaxed it for up to 12 steps, towards 0.12 eV/Å. Atoms tagged 0 stayed where the potentials put them, and those tagged 2 moved as one body. A threshold shift is the vacuum step of a blank, which is the same stack with a layer of HfO₂, less this stack's. The learned potential is poor for open 4f shells, so it melted Lu in place of Yb, and only the DFT relaxation tells the two apart. There Yb is trivalent, with its 4f electrons held in the core, so their levels are left out of the gap. Our DFT code has no PAW file of Eu, Gd or Yb with 4f in the core, so VASP calculated these cells. The undoped ones are our DFT code's. The blank's layer has as many cations as this one. What HSE06 adds to the blank is taken from a blank with eight. No cell was tested for whether bonds still join the silica to the hafnia.", "check_against_measurements": "At this dose the method failed its check. With La, Al and Y, mean shifts from the blank were 0.37 V off, where predicting no shift gives 0.29, though the three came out in the measured order. From the stack with no layer, which wasn't the check's zero, they were 0.20 V off. The measured values were interpolated or scaled from other doses, and the other elements and quantities are unchecked at this one. No measured shift was compared for W. No measured shift was compared for Yb.", "limits": "There is no silicon channel, gate metal or fixed charge, and the layer was put at the interface by hand. The potentials have no explicit long-range electrostatics. PET-MAD's energies favour large dipoles more than r²SCAN's do, so it probably exaggerates differences between layers. The slab's free faces can set its gap. The melt's height is fixed by an assumed volume for each oxide, which the added thickness mostly repeats.", "note": "This is one small glass. Its step scatters from glass to glass by 0.6 to 1.2 V, depending on the layer, so only the mean of many is a prediction. A state's shares are of its weight inside VASP's PAW spheres, and another division would give other shares.", "zero_of_the_shifts": "The blank only adds HfO₂ to HfO₂, which should shift nothing, yet its vacuum step lies 0.41 ± 0.05 V from that of the stack with no layer, for an unknown cause. So the zero of these shifts is unsure by about that much, and those from the blank were mostly more negative than the measured ones. This layer's mean shift is negative from the blank and positive from the stack with no layer, so the calculation doesn't show which way it moves a threshold.", "threshold_shift_of_all_cells_V": {"mean": -0.281, "standard_error": 0.092, "cells": 128, "mean_from_the_stack_with_no_layer": 0.129}, "r2SCAN": {"vacuum_step_hafnia_less_silica_eV": -2.417, "slab_gap_eV": 1.167, "highest_filled_state_shares": {"Si": 0.02, "O": 0.97, "Hf": 0.0, "Yb": 0.01, "W": 0.0}, "lowest_empty_state_shares": {"Si": 0.0, "O": 0.23, "Hf": 0.03, "Yb": 0.04, "W": 0.69}, "threshold_shift_V": 0.574, "largest_force_left_eV_per_angstrom": 0.317, "dopants": {"W": {"effective_coordination_number": 4.71, "oxygen_bond_angstrom": 1.848, "share_of_its_oxygens_on_Si": 0.29, "share_of_its_oxygens_on_Hf": 0.39}, "Yb": {"effective_coordination_number": 5.05, "oxygen_bond_angstrom": 2.163, "share_of_its_oxygens_on_Si": 0.52, "share_of_its_oxygens_on_Hf": 0.24}}, "Si_O_Si_bridges": 37, "oxygens_on_one_Si": 22, "O_O_bonds": 0}, "structure_from_the_learned_potentials": {"cell_angstrom": [10.5, 10.5, 32.0], "elements": "Si O O O O Si O Si O O O O O O O O Si O O O O Si Si O Si Si Si Si O O O O O O O O O Si O O O Si Si O O O Si O Si Si Si Si O O Si O O O O O O O Si Si O O Si Si O Si O O Hf O O O Hf O O Hf O Hf Hf Hf O O O Hf Hf Hf O O O O O O O O O O O Hf O Hf Hf O O O Hf Hf O Hf O Hf O O O O O Hf Hf O O O O O Hf O O O O Hf Hf O Hf O O O O O O O Hf Hf O Yb W O O Yb W O O O O O O W O O O O O Yb O O O W O O O O O Yb O O Yb O W Yb O O W", "tags": "111110011001101000000000011101110111111111001001100110110110101100000001212111111121211212121212122122221121111111212222212221112212211122221222111111111111111111111111111111111111111", "positions_angstrom": [[1.231, 8.797, 10.899], [6.188, 4.178, 11.678], [8.386, 5.657, 11.299], [0.178, 7.706, 10.57], [4.171, 0.186, 10.617], [8.188, 0.898, 7.011], [1.486, 5.811, 5.362], [4.246, 0.897, 12.059], [2.421, 10.294, 18.672], [5.612, 6.841, 7.358], [10.018, 4.666, 8.621], [8.174, 3.236, 10.194], [1.627, 6.096, 12.871], [2.063, 1.444, 7.982], [8.684, 9.37, 10.644], [3.98, 1.221, 6.033], [5.26, 0.381, 6.604], [0.76, 6.857, 7.677], [5.217, 0.581, 8.204], [10.128, 4.132, 6.114], [8.543, 2.496, 7.337], [6.962, 6.324, 8.157], [1.515, 7.2, 6.271], [6.756, 0.891, 6.198], [4.861, 9.972, 9.312], [3.006, 6.596, 12.112], [9.6, 2.534, 10.695], [8.452, 6.867, 14.51], [9.312, 0.175, 6.036], [4.222, 2.525, 11.908], [5.506, 5.96, 18.346], [2.641, 8.068, 11.465], [3.102, 7.544, 6.484], [0.405, 9.698, 12.18], [7.288, 7.294, 13.51], [3.039, 0.582, 13.166], [6.241, 9.376, 9.931], [7.164, 2.528, 16.645], [1.598, 10.137, 10.039], [10.407, 1.715, 9.477], [6.564, 5.403, 9.437], [5.708, 8.964, 17.193], [1.259, 4.335, 6.075], [4.125, 8.691, 8.619], [1.515, 5.6, 9.962], [7.865, 5.227, 7.291], [2.407, 1.551, 6.351], [4.503, 4.34, 13.769], [4.154, 5.746, 14.502], [0.943, 5.465, 8.498], [9.067, 4.085, 7.37], [7.741, 9.17, 9.34], [9.889, 6.321, 13.829], [0.387, 9.993, 7.901], [9.27, 10.194, 11.901], [7.932, 1.845, 17.931], [1.448, 0.438, 5.655], [9.214, 1.27, 11.661], [5.47, 0.315, 13.018], [7.754, 7.709, 8.59], [6.532, 3.942, 17.077], [8.077, 10.421, 8.356], [7.383, 4.634, 10.65], [4.666, 4.084, 12.128], [0.643, 8.482, 5.718], [5.111, 9.277, 6.279], [0.287, 9.986, 6.278], [4.492, 8.036, 7.163], [2.027, 2.975, 5.618], [0.948, 0.635, 8.902], [1.867, 4.512, 7.578], [2.658, 5.676, 15.213], [8.285, 9.773, 25.1], [0.514, 2.826, 22.843], [4.404, 9.766, 26.586], [2.586, 5.887, 23.033], [9.614, 1.259, 22.465], [3.474, 8.693, 20.444], [6.033, 0.516, 20.592], [4.616, 6.962, 19.865], [5.649, 2.812, 22.079], [2.432, 7.944, 22.26], [0.45, 1.012, 26.197], [4.514, 10.296, 19.502], [7.17, 1.024, 24.817], [8.066, 7.189, 22.514], [8.339, 2.778, 23.104], [5.701, 1.019, 26.21], [7.736, 0.47, 19.531], [3.042, 6.257, 25.106], [3.29, 2.795, 22.927], [1.595, 9.759, 26.624], [0.472, 7.012, 22.359], [4.404, 6.261, 26.588], [7.584, 4.244, 19.732], [1.596, 6.256, 26.625], [8.92, 9.86, 22.774], [6.849, 6.273, 26.638], [1.599, 2.758, 26.624], [3.58, 0.896, 21.024], [4.454, 4.517, 24.622], [0.452, 8.01, 26.201], [4.45, 1.014, 24.625], [0.451, 4.509, 26.2], [1.939, 2.166, 21.453], [4.331, 6.982, 22.004], [4.407, 2.769, 26.579], [4.064, 4.975, 20.352], [6.147, 7.834, 22.537], [9.432, 8.262, 21.63], [2.506, 6.829, 19.02], [4.92, 0.946, 22.503], [5.886, 9.741, 22.861], [7.385, 3.728, 21.685], [9.697, 1.024, 24.613], [6.241, 5.301, 22.29], [9.701, 8.018, 24.617], [4.454, 8.009, 24.628], [9.654, 9.773, 26.571], [5.701, 4.519, 26.212], [8.287, 6.273, 25.106], [0.987, 8.68, 20.643], [7.172, 8.021, 24.82], [6.85, 2.77, 26.632], [6.847, 9.77, 26.629], [0.642, 0.724, 21.358], [0.667, 4.892, 22.761], [8.247, 5.918, 17.97], [1.923, 1.009, 24.809], [9.656, 6.267, 26.579], [9.393, 4.808, 21.433], [8.285, 2.774, 25.101], [3.04, 9.76, 25.107], [6.072, 1.772, 15.811], [4.349, 4.653, 22.341], [8.578, 2.627, 15.778], [9.699, 4.521, 24.616], [1.928, 8.008, 24.816], [7.172, 4.526, 24.822], [1.924, 4.509, 24.811], [8.447, 1.803, 20.826], [9.658, 2.769, 26.573], [5.703, 8.017, 26.215], [3.04, 2.761, 25.102], [4.29, 1.39, 18.159], [1.334, 10.252, 14.013], [1.049, 6.564, 14.796], [1.466, 8.285, 14.822], [9.553, 6.954, 19.835], [6.785, 9.227, 13.839], [9.147, 5.202, 19.595], [0.621, 8.472, 17.85], [0.526, 1.773, 17.521], [6.811, 7.79, 17.085], [8.879, 8.071, 15.507], [0.329, 6.209, 16.332], [5.188, 6.056, 15.698], [2.618, 1.843, 17.668], [8.578, 9.934, 13.305], [2.834, 3.522, 17.205], [6.17, 7.972, 20.53], [2.602, 0.928, 16.02], [6.281, 10.117, 18.196], [4.514, 0.796, 14.969], [5.412, 9.481, 15.672], [9.039, 10.222, 17.221], [2.96, 9.627, 23.035], [9.62, 1.271, 16.575], [4.422, 8.531, 18.12], [3.772, 5.297, 11.462], [10.397, 0.839, 15.055], [8.768, 9.357, 19.896], [7.798, 5.694, 15.464], [9.002, 8.036, 17.665], [2.102, 2.423, 19.388], [0.032, 4.443, 18.824], [10.445, 5.671, 11.395], [4.029, 6.949, 13.4], [6.602, 5.761, 16.926], [2.247, 4.64, 19.133], [0.007, 3.553, 11.48], [1.635, 4.272, 21.134], [1.856, 8.597, 19.089]]}, "structure_after_r2SCAN": {"cell_angstrom": [10.5, 10.5, 32.0], "elements": "Si O O O O Si O Si O O O O O O O O Si O O O O Si Si O Si Si Si Si O O O O O O O O O Si O O O Si Si O O O Si O Si Si Si Si O O Si O O O O O O O Si Si O O Si Si O Si O O Hf O O O Hf O O Hf O Hf Hf Hf O O O Hf Hf Hf O O O O O O O O O O O Hf O Hf Hf O O O Hf Hf O Hf O Hf O O O O O Hf Hf O O O O O Hf O O O O Hf Hf O Hf O O O O O O O Hf Hf O Yb W O O Yb W O O O O O O W O O O O O Yb O O O W O O O O O Yb O O Yb O W Yb O O W", "tags": "111110011001101000000000011101110111111111001001100110110110101100000001212111111121211212121212122122221121111111212222212221112212211122221222111111111111111111111111111111111111111", "positions_angstrom": [[1.048, 8.788, 10.913], [6.098, 3.956, 11.455], [8.294, 5.537, 11.408], [0.033, 7.666, 10.573], [4.025, 0.172, 10.499], [8.188, 0.898, 7.011], [1.486, 5.811, 5.362], [4.024, 0.998, 11.871], [2.358, 10.308, 18.33], [5.612, 6.841, 7.358], [10.018, 4.666, 8.621], [8.205, 3.201, 10.136], [1.718, 6.025, 12.766], [2.063, 1.444, 7.982], [8.65, 9.373, 10.623], [3.98, 1.221, 6.033], [5.26, 0.381, 6.604], [0.76, 6.857, 7.677], [5.217, 0.581, 8.204], [10.128, 4.132, 6.114], [8.543, 2.496, 7.337], [6.962, 6.324, 8.157], [1.515, 7.2, 6.271], [6.756, 0.891, 6.198], [4.861, 9.972, 9.312], [2.942, 6.58, 11.813], [9.617, 2.51, 10.671], [8.638, 6.901, 14.433], [9.312, 0.175, 6.036], [3.919, 2.595, 11.627], [5.434, 6.03, 17.951], [2.513, 8.106, 11.364], [3.102, 7.544, 6.484], [0.208, 9.603, 12.26], [7.42, 7.373, 13.536], [2.881, 0.608, 12.986], [6.226, 9.379, 10.012], [7.097, 2.59, 16.345], [1.441, 10.156, 10.115], [10.4, 1.73, 9.434], [6.588, 5.409, 9.434], [5.696, 8.972, 16.769], [1.259, 4.335, 6.075], [4.125, 8.691, 8.619], [1.516, 5.649, 9.971], [7.865, 5.227, 7.291], [2.407, 1.551, 6.351], [4.474, 4.378, 13.478], [4.242, 5.834, 14.145], [0.943, 5.465, 8.498], [9.067, 4.085, 7.37], [7.732, 9.172, 9.323], [9.989, 6.281, 13.666], [0.387, 9.993, 7.901], [9.128, 10.2, 11.923], [7.801, 1.877, 17.645], [1.448, 0.438, 5.655], [9.235, 1.266, 11.669], [5.308, 0.504, 12.778], [7.754, 7.709, 8.59], [6.479, 4.004, 16.776], [8.077, 10.421, 8.356], [7.362, 4.549, 10.612], [4.567, 4.072, 11.848], [0.643, 8.482, 5.718], [5.111, 9.277, 6.279], [0.287, 9.986, 6.278], [4.492, 8.036, 7.163], [2.027, 2.975, 5.618], [0.948, 0.635, 8.902], [1.867, 4.512, 7.578], [2.871, 5.819, 15.014], [8.26, 9.763, 24.702], [0.474, 2.798, 22.47], [4.379, 9.756, 26.189], [2.595, 5.868, 22.663], [9.576, 1.233, 22.076], [3.495, 8.719, 20.072], [5.96, 0.443, 20.217], [4.59, 6.952, 19.494], [5.603, 2.737, 21.742], [2.436, 7.927, 21.919], [0.425, 1.001, 25.8], [4.455, 10.335, 19.062], [7.145, 1.014, 24.419], [8.048, 7.119, 22.212], [8.312, 2.742, 22.73], [5.676, 1.009, 25.813], [7.683, 0.396, 19.185], [3.017, 6.247, 24.708], [3.228, 2.804, 22.547], [1.57, 9.749, 26.227], [0.477, 6.96, 22.059], [4.379, 6.25, 26.19], [7.538, 4.201, 19.435], [1.571, 6.246, 26.227], [8.903, 9.839, 22.469], [6.824, 6.262, 26.241], [1.574, 2.748, 26.226], [3.536, 0.91, 20.626], [4.429, 4.506, 24.225], [0.427, 8.0, 25.804], [4.425, 1.004, 24.228], [0.426, 4.499, 25.803], [1.895, 2.162, 21.071], [4.297, 6.989, 21.624], [4.382, 2.758, 26.182], [4.011, 4.975, 19.976], [6.121, 7.768, 22.164], [9.426, 8.205, 21.386], [2.48, 6.834, 18.727], [4.871, 0.853, 22.098], [5.873, 9.679, 22.467], [7.307, 3.666, 21.352], [9.672, 1.013, 24.216], [6.175, 5.256, 21.929], [9.676, 8.008, 24.22], [4.429, 7.999, 24.23], [9.629, 9.763, 26.174], [5.676, 4.509, 25.815], [8.262, 6.262, 24.708], [0.988, 8.68, 20.41], [7.147, 8.011, 24.423], [6.825, 2.76, 26.235], [6.822, 9.76, 26.232], [0.584, 0.737, 20.944], [0.643, 4.849, 22.39], [8.198, 5.986, 17.783], [1.898, 0.999, 24.412], [9.63, 6.257, 26.181], [9.338, 4.762, 21.16], [8.26, 2.763, 24.704], [3.015, 9.75, 24.71], [6.019, 1.822, 15.523], [4.286, 4.618, 21.952], [8.549, 2.658, 15.53], [9.674, 4.511, 24.219], [1.903, 7.998, 24.418], [7.147, 4.516, 24.424], [1.899, 4.498, 24.413], [8.367, 1.732, 20.478], [9.633, 2.759, 26.176], [5.678, 8.006, 25.817], [3.015, 2.751, 24.705], [4.223, 1.385, 17.71], [1.322, 10.192, 14.005], [1.138, 6.526, 14.689], [1.603, 8.258, 14.793], [9.591, 6.926, 19.616], [6.336, 9.008, 13.048], [9.097, 5.184, 19.317], [0.547, 8.453, 17.63], [0.444, 1.79, 17.199], [6.874, 7.857, 16.722], [9.334, 7.885, 15.505], [0.638, 5.861, 16.215], [5.374, 6.16, 15.249], [2.502, 1.831, 17.308], [8.107, 9.942, 13.121], [2.728, 3.509, 16.808], [6.204, 7.842, 20.175], [2.454, 0.861, 15.681], [6.222, 10.143, 17.797], [4.477, 0.812, 14.726], [5.352, 9.437, 15.236], [8.927, 10.253, 17.272], [2.968, 9.639, 22.647], [9.466, 1.241, 16.376], [4.407, 8.552, 17.721], [3.796, 5.34, 11.157], [10.111, 0.549, 14.89], [8.69, 9.291, 19.696], [7.977, 5.653, 15.298], [8.943, 8.074, 17.607], [2.081, 2.448, 19.038], [-0.032, 4.374, 18.555], [10.375, 5.641, 11.401], [4.146, 7.014, 13.006], [6.628, 5.819, 16.586], [2.171, 4.656, 18.725], [0.016, 3.538, 11.456], [1.602, 4.264, 20.763], [1.824, 8.607, 18.813]]}, "run_times": ["melt and quench of 2 cells with the learned potential PET-MAD, 64 runs (183 atoms): 2,363 to 5,221 s each on 4 vCPUs (AMD EPYC, Intel Xeon).", "r²SCAN relaxation in VASP, 128 runs (183 atoms): 1,918 to 6,652 s each on 16 vCPUs (AMD EPYC, Intel Xeon).", "HSE06 single point in VASP, 4 runs (183 atoms): 1,917 to 3,871 s each on 16 vCPUs (AMD EPYC)."]}